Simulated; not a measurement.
{"formula": "NaC2O3N2H3", "space_group": "P2_1/m", "property": "quasiparticle band gap", "method": {"name": "G₀W₀ from r²SCAN, without phonons or spin–orbit coupling", "program": "dft", "known_error": "In our tests on 25 oxides such as SnO₂, CaO and LaAlO₃, G₀W₀ from r²SCAN missed 12 measured band gaps by 0.4 eV on average, either way, and lay 0.3 above 13 edges of absorption."}, "notes": ["Excitons absorb light below this gap: by some tens of meV in a covalent semiconductor, by up to several tenths of an eV in an oxide, and by 1 to 4 eV where molecular ions or separate groups, such as NO₂⁻ or VO₄³⁻, hold them.", "The DFT code gives the quasiparticle levels, and our own scripts extrapolate them in plane waves and k-points and interpolate them onto a denser mesh of k-points.", "Coordinates of k are in the reciprocal axes of the conventional cell."], "caution": "Some of these results are doubtful; see the notes after them.", "values": {"band_gap_eV": 4.7, "gap_type": "direct, or nearly so", "valence_top_at": "Γ", "conduction_bottom_at": "Γ", "least_direct_gap_eV": 4.7, "numerical_error_eV": 0.06, "quasiparticle_weight_at_valence_top": 0.77, "quasiparticle_weight_at_conduction_bottom": 0.78, "gap_between_the_same_states_in_r²SCAN_eV": 2.32, "gap_between_the_same_states_with_bare_exchange_eV": 9.3}, "structure": {"cell": {"a": 4.983, "b": 6.316, "c": 7.29, "beta": 107.07}, "sites": [["Na", "2a", 0, 0, 0], ["C", "2e", 0.2262, 0.25, 0.44], ["C", "2e", 0.4515, 0.25, 0.6116], ["O", "2e", 0.1673, 0.25, 0.809], ["O", "2e", 0.5348, 0.25, 0.2719], ["O", "2e", 0.6276, 0.25, 0.935], ["N", "2e", 0.2541, 0.25, 0.2685], ["N", "2e", 0.4093, 0.25, 0.7826], ["H", "2e", 0.011, 0.25, 0.4447], ["H", "2e", 0.5339, 0.25, 0.1355], ["H", "2e", 0.6684, 0.25, 0.6138]], "relaxed_in": "r²SCAN", "starting_structure": "a measured one from the Crystallography Open Database"}, "ground_state": {"method": "r²SCAN", "program": "dft", "energy_above_hull_meV_per_atom": 579, "band_gap_eV": 2.32, "magnetic_order": "none"}, "notes_on_the_results": {"notes": ["Other k-points, in another valley or along a flat band, lie so near an edge in energy that whether the gap is direct is too close to tell. Taken at face value, the conduction band is 0.03 eV higher at a point near k = (0.11, 0.2, 0.11) than at Γ.", "On 32 k-points, with the screening and the empty bands cut off at 100 eV, G₀W₀'s gap is an unconverged 4.68 eV. Extrapolating the mesh, from 16 and 32 points, changes that by −0.02 eV. Extrapolating the basis, by runs with harder PAW files and cutoffs of up to 260 eV on a coarser mesh, and by a remainder that is fitted to higher cutoffs in small cells, changes it by +0.04 eV. The numerical error is about ±0.06 eV, mostly from the basis.", "G₀W₀ more than doubles r²SCAN's gap, so it depends more than usual on that start. In our tests on 14 such crystals, a start from HSE06 gave 0.1 to 1.3 eV more, with a median of 0.45."]}, "run_times": {"this_property": ["G₀W₀@r²SCAN quasiparticle energies with their ground state, 4 runs (22 atoms): from 7 s (2 k-points, 546 bands, 100 eV screening cutoff) to 32 s (16 k-points, 546 bands, 100 eV screening cutoff) on 4 vCPUs (Intel Xeon), summing to 81 s.", "G₀W₀@r²SCAN quasiparticle energies with their ground state, 2 runs (22 atoms): 23 s (2 k-points, 2,136 bands, 260 eV screening cutoff) and 35 s (32 k-points, 546 bands, 100 eV screening cutoff) on 16 vCPUs.", "r²SCAN single point with band energies (22 atoms, 48 k-points, bands at 10 k-points): 14 s on 4 vCPUs (Intel Xeon).", "Together these used 22 vCPU-minutes."]}}